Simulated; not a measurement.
{"formula": "La4FeBi2", "space_group": "I4/mmm", "property": "orbital make-up of the electronic states", "method": {"name": "r²SCAN+rVV10, with Löwdin's projections of the states", "program": "our DFT code", "known_error": "In our tests on 61 crystals, our DFT code and VASP agreed within 0.05 eV on a centre and 1 point on a share nine times in ten, but another choice of orbitals often changes a share by 10 to 60% of itself, and typically moves a centre by 0.1 eV, or by 0.3 for an early metal's d and 0.7 for a metal's p."}, "notes": ["Our DFT code projects the states on free atoms' orbitals, made orthogonal by Löwdin's method, and our own script averages over energy, so counts and shares are approximate.", "A shell's centre is the mean energy of the middle 80% of its filled states, over all its element's atoms, and its marks are the means around their 10% and 90% points. Its count includes its share of the bonds, so a formally empty shell has one too.", "Energies are from the Fermi level, and states are counted down to −12 eV, or −17 for La 5d, Bi 6s and Bi 6p. A shell may have gaps between its marks, so its centre is a mean and needn't be a level. Weight in a distant band can pull a mark far out, and the centre too.", "Densities of states are of both spins, and are converged to about 5%, except beside narrow peaks and in dips. Those at the Fermi level are averaged over about 0.1 eV, so beside a steep edge they take in its tail.", "The rest of the states lies in shells that aren't named, such as most elements' outer s, or in no orbital, as between the atoms. Most metals' empty p shells aren't projected on, so their neighbours' counts and shares take in part of that weight.", "The d shell of La is wide enough to take in part of the neighbours' states, so its weight in the filled states and at the Fermi level can be too high.", "The f shell of La is empty in the free atom, so its count is mixed in from other states, and its weight in the filled states and at the Fermi level depends much on the projection.", "These states are calculated without spin–orbit coupling, which would split Bi 6p.", "The remaining notes are on the crystal's structure and ground state.", "r²SCAN puts the magnetic metals Cr, Fe and Co too low in energy beside many of their compounds, so one that has been made can seem unstable, most of all where that element is among its competing phases."], "caution": "The crystal's structure or ground state is in some doubt; see the notes after the results.", "structure": {"cell": {"a": 4.96, "c": 17.814}, "sites": [["La", "4c", 0, 0.5, 0], ["La", "4e", 0, 0, 0.1676], ["Fe", "2a", 0, 0, 0], ["Bi", "4e", 0, 0, 0.3562]], "relaxed_in": "r²SCAN+rVV10", "starting_structure": "a calculated one from the Alexandria database"}, "values": {"filled_shells": {"La 5d": {"electrons_per_atom": 2.2, "centre_eV": -2.03, "lower_mark_eV": null, "upper_mark_eV": -0.3}, "La 4f": {"electrons_per_atom": 0.2, "centre_eV": -1.38, "lower_mark_eV": -2.6, "upper_mark_eV": -0.2}, "Fe 3d": {"electrons_per_atom": 7.0, "centre_eV": -1.75, "lower_mark_eV": -2.7, "upper_mark_eV": -0.9}, "Bi 6s": {"electrons_per_atom": 1.6, "centre_eV": -10.81, "lower_mark_eV": -11.0, "upper_mark_eV": -10.7}, "Bi 6p": {"electrons_per_atom": 3.8, "centre_eV": -2.37, "lower_mark_eV": -3.3, "upper_mark_eV": -1.5}}, "states_at_the_fermi_level_per_eV_per_atom": 0.68, "mean_states_per_eV_per_atom_in_ranges_from_the_fermi_level": {"−1.5 to 0 eV": 0.7, "−0.3 to 0 eV": 0.63, "0 to 0.3 eV": 0.71, "0 to 1.5 eV": 1.12}, "shares_at_the_fermi_level_percent": {"La 5d": 66, "Fe 3d": 11, "La 4f": 8, "Bi 6p": 4, "the rest": 10}, "states_at_the_fermi_level_per_eV_per_atom_of_its_element": {"La 5d": 0.79, "La 4f": 0.1, "Fe 3d": 0.52, "Bi 6s": 0.009, "Bi 6p": 0.094}}, "ground_state": {"method": "r²SCAN+rVV10", "program": "our DFT code", "energy_above_hull_meV_per_atom": 116, "magnetic_order": "ferromagnetic", "kind_of_order_is_decided_in_this_method": false}, "notes_on_the_results": {"notes": ["Part of La 5d lies far down, among the s bands, which pull its lower mark down to −4.9 eV, so that isn't given as a value.", "Within 1.5 eV of the Fermi level the density of states, per eV and atom and averaged over about 0.1 eV, is highest (3.72) at the upper end of that range. Within 1.5 eV of the Fermi level it is lowest (0.27) at −0.70 eV.", "The remaining notes are on the crystal's structure and ground state.", "The magnetic order is undecided, since the lowest states are too close to rank with confidence. DFT often gives a metal weak moments that the real one lacks, so this one's may not be real."]}, "run_times": {"this_property": ["Our DFT code, r²SCAN+rVV10 single point with density of states, 3 runs (7 atoms, 14×14×14 k-mesh for the density of states, spin-polarised): from 78 s (8×8×8 k-mesh) to 1.8 min (11×11×11 k-mesh) on 16 vCPUs (AMD EPYC), summing to 4.7 min."]}}